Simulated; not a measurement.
{"formula": "CaMg3Ag4", "space_group": "P4/mmm", "property": "orbital make-up of the electronic states", "method": {"name": "r²SCAN, with Löwdin's projections of the states", "program": "our DFT code", "known_error": "In our tests on 61 crystals, our DFT code and VASP agreed within 0.05 eV on a centre and 1 point on a share nine times in ten, but another choice of orbitals often changes a share by 10 to 60% of itself, and typically moves a centre by 0.1 eV, or by 0.3 for an early metal's d and 0.7 for a metal's p."}, "notes": ["Our DFT code projects the states on free atoms' orbitals, made orthogonal by Löwdin's method, and our own script averages over energy, so counts and shares are approximate.", "A shell's centre is the mean energy of the middle 80% of its filled states, over all its element's atoms, and its marks are the means around their 10% and 90% points. Its count includes its share of the bonds, so a formally empty shell has one too.", "Energies are from the Fermi level, and states are counted down to −12 eV. A shell may have gaps between its marks, so its centre is a mean and needn't be a level. Weight in a distant band can pull a mark far out, and the centre too.", "Densities of states are of both spins, and are converged to about 5%, except beside narrow peaks and in dips. Those at the Fermi level are averaged over about 0.1 eV, so beside a steep edge they take in its tail.", "The empty d shell of Ca is projected on for the shares, and not for the counts.", "The d shell of Ca is wide enough to take in part of the neighbours' states, so its weight at the Fermi level can be too high."], "caution": "Some of these results are doubtful; see the notes after them.", "values": {"filled_shells": {"Ag 4d": {"electrons_per_atom": 9.9, "centre_eV": -5.21, "lower_mark_eV": -5.8, "upper_mark_eV": -4.6}}, "states_at_the_fermi_level_per_eV_per_atom": 0.35, "mean_states_per_eV_per_atom_in_ranges_from_the_fermi_level": {"−1.5 to 0 eV": 0.33, "−0.3 to 0 eV": 0.37, "0 to 0.3 eV": 0.34, "0 to 1.5 eV": 0.35}, "shares_at_the_fermi_level_percent": {"Ca 3d": 20, "Ag 4d": 4, "the rest": 75}, "states_at_the_fermi_level_per_eV_per_atom_of_its_element": {"Ca 3d": 0.57, "Ag 4d": 0.029}}, "structure": {"cell": {"a": 4.824, "c": 6.837}, "sites": [["Ca", "1a", 0, 0, 0], ["Mg", "1b", 0, 0, 0.5], ["Mg", "1c", 0.5, 0.5, 0], ["Mg", "1d", 0.5, 0.5, 0.5], ["Ag", "4i", 0, 0.5, 0.2742]], "relaxed_in": "r²SCAN", "starting_structure": "a calculated one from the Alexandria database"}, "ground_state": {"method": "r²SCAN", "program": "our DFT code", "energy_above_hull_meV_per_atom": 42, "magnetic_order": "none"}, "notes_on_the_results": {"notes": ["Within 1.5 eV of the Fermi level the density of states, per eV and atom and averaged over about 0.1 eV, is highest (0.41) at the upper end of that range. Within 1.5 eV of the Fermi level it is lowest (0.26) at the lower end of that range.", "The rest of the states lies in shells that aren't named, such as most elements' outer s, or in no orbital, as between the atoms. At the Fermi level it is so large that the named shells are a poor description. Most metals' empty p shells aren't projected on, so their neighbours' counts and shares take in part of that weight."]}, "run_times": {"this_property": ["Our DFT code, r²SCAN single point with density of states, 2 runs (8 atoms, 320 k-points, 1,960-point k-mesh for the density of states): 14 to 15 s each on 16 vCPUs (AMD EPYC).", "Of these, the runs added for the analysis of the shells (methods run: r²SCAN) used 3.7 vCPU-minutes.", "Of these, the runs added for the analysis of the Fermi level (methods run: r²SCAN) used 4.0 vCPU-minutes.", "A calculation may also rest on runs that weren't added for it."]}}